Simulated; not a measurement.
{"formula": "ScTaSn", "space_group": "P4/nmm", "property": "magnetic ground state among collinear orders", "method": {"name": "r²SCAN", "program": "dft", "known_error": "On metals with no moment on V to Ni or in an f shell in our tests, it told rightly whether a magnet has a net moment or is an antiferromagnet in 4 of 7, gave moments to 7 of 18 that have no magnetic order, and made weak magnets' moments several times too large. Its competing phases and elements may have used any of our builds. Put on one zero, their energies agreed within 0.13 meV per atom in nine of ten, but about one magnetic run in fifty ended in another state."}, "notes": ["The moments are spins alone, and a site's is that within a sphere whose radius is about 0.4 of its atom's shortest bond.", "The values with spin–orbit coupling rest on a further run, with no atom moved and the spins started along c. All the others leave it out.", "The polarisation is averaged over about 0.1 eV."], "caution": "Some of these results are doubtful; see the notes after them.", "values": {"magnetic_order": "ferromagnetic", "kind_of_order_is_decided_in_this_method": false, "net_moment_μB_per_formula_unit": 0.42, "magnetisation_T": 0.075, "site_moments_μB": {"Sc": 0.19, "Ta": 0.06}, "spin_polarisation_at_fermi_level_percent": 24, "with_spin_orbit": {"sizes_of_spin_moments_μB": {"Sc": 0.19}, "net_spin_moment_μB_per_formula_unit": 0.43}, "without_it_on_the_same_k_points": {"sizes_of_spin_moments_μB": {"Sc": 0.19}, "net_spin_moment_μB_per_formula_unit": 0.43}, "list_of_orders": [{"order": "parallel spins", "energy_meV_per_magnetic_atom": 0}, {"order": "spins opposed in all of the Sc–Sc pairs at 5.96 Å", "energy_meV_per_magnetic_atom": 1.0}, {"order": "no moments", "energy_meV_per_magnetic_atom": 8.2}]}, "structure": {"origin_choice": 2, "cell": {"a": 4.094, "c": 7.704}, "sites": [["Sc", "2c", 0.25, 0.25, 0.3384], ["Ta", "2a", 0.75, 0.25, 0], ["Sn", "2c", 0.25, 0.25, 0.7281]], "relaxed_in": "r²SCAN", "starting_structure": "a calculated one from the Alexandria database"}, "ground_state": {"method": "r²SCAN", "program": "dft", "energy_above_hull_meV_per_atom": 55}, "notes_on_the_results": {"notes": ["By their coarse meshes of k-points, the list's energies can be several meV off.", "The magnetic order is undecided, since the lowest states are too close to rank with confidence. One of them has opposed spins and no net moment, and the values are for another. DFT often gives a metal weak moments that the real one lacks, so this one's may not be real.", "This is the lowest state found from seven collinear starts. The list's distances and energies, per Sc, are from rougher runs with fewer k-points, on the structure relaxed from parallel spins. With the full k-points, and relaxed only where that promised a gain, the best other state lies 1.9 meV per Sc higher."]}}